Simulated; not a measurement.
{"material": "amorphous Ga₀.₆Al₀.₄O₁.₅ on InP", "family": "amorphous insulators on silicon, germanium and other cubic channels", "design": {"channel": "InP", "host": "Ga", "guest": "Al", "share": 0.4, "nitrogen": 0}, "what": "one cell of amorphous Ga₀.₆Al₀.₄O₁.₅", "formula": "Al20Ga30O75", "method": "Quenched from the melt with the learned potential PET-MAD, which also gave the vibrations, and relaxed with its cell in r²SCAN (our DFT code). The gap with vibrations is from one snapshot, so its difference from the gap at rest is noisy. A gap is at Γ. It passes over one filled level for every 20 anions, and up to as many empty ones that are spread over fewer than ten atoms. The optical permittivity is from r²SCAN in VASP.", "check_against_measurements": {"summary": "This method failed its check, against internal photoemission from one group on 12 channels and photoemission from seven groups on silicon. Between channels, a change in the insulator's conduction edge over the channel's valence edge was 0.68 eV off (root mean square), where 0.5 was allowed and predicting no change gives 0.70. A change of insulator was 0.69 eV off for electrons, against 0.64, and 0.87 for holes, against 0.92. Without silica, both were about twice as far off as predicting no change. Against internal photoemission, the conduction edges of insulators other than silica lay 0.5 eV too low on silicon, on average, and 0.5 eV too high on germanium. Barriers for holes were 0.7 eV too high on average, and Al₂O₃'s and HfO₂'s on silicon 0.9 to 2.3 eV too high. Nine of the alloy channels weren't compared, SiGe among them. The channel's gap, which the barrier for electrons subtracts, is unchecked, as are the density, the permittivity and the bonds.", "properties": {}}, "caveats": ["By our own rule, a cell is partly crystallised if its cations' strongest Bragg peak is over half a perfect crystal's. Glassy ones have 0.15 to 0.4 of it, and some lie between.", "The hybrid's gaps of these glasses can miss those of real films by about 2 eV either way. Silica's is 9.9 eV against a measured 8.9 (Afanas'ev and Stesmans, 2000)."], "quench_ps": 14.4, "partly_crystallised": false, "density_g_cm3": 4.156, "optical_permittivity_zz": 3.026, "gap_ev": {"r2scan": 3.304, "hse06": 4.459, "dielectric_dependent_pbe0": 6.019, "dielectric_dependent_pbe0_with_vibrations": 5.778}, "cations": {"Al": {"anions_around": 4.4, "median_bond_angstrom": 1.791}, "Ga": {"anions_around": 4.433, "median_bond_angstrom": 1.891}}, "largest_force_left_ev_angstrom": 0.032, "structure_from_learned_potential": {"lattice_angstrom": [[11.555, 0.0, 0.0], [0.0, 11.555, 0.0], [0.0, 0.0, 11.555]], "sites_fractional": [["Ga", 0.1306, 0.8226, 0.7678], ["O", 0.8554, 0.5461, 0.8747], ["O", 0.372, 0.2851, 0.2602], ["O", 0.0196, 0.011, 0.9913], ["O", 0.0602, 0.8529, 0.6218], ["O", 0.0249, 0.4558, 0.0452], ["O", 0.4017, 0.2452, 0.9695], ["Ga", 0.7835, 0.6571, 0.4543], ["O", 0.6205, 0.658, 0.4197], ["O", 0.7636, 0.386, 0.9934], ["O", 0.3484, 0.1974, 0.4753], ["O", 0.5367, 0.1039, 0.1278], ["O", 0.1622, 0.9329, 0.3924], ["O", 0.0608, 0.2089, 0.104], ["Ga", 0.6211, 0.0735, 0.7876], ["O", 0.7766, 0.7989, 0.3456], ["Ga", 0.6981, 0.5166, 0.8577], ["Al", 0.1667, 0.9512, 0.9681], ["Ga", 0.9237, 0.6896, 0.9114], ["Ga", 0.0275, 0.4482, 0.2096], ["O", 0.9734, 0.6021, 0.2539], ["Ga", 0.4653, 0.8589, 0.5525], ["Ga", 0.1632, 0.5716, 0.046], ["Al", 0.3731, 0.1128, 0.8959], ["Ga", 0.6198, 0.7945, 0.3302], ["Ga", 0.454, 0.2383, 0.1335], ["Al", 0.9486, 0.7166, 0.1556], ["O", 0.5458, 0.7701, 0.6486], ["O", 0.971, 0.326, 0.5992], ["Al", 0.0431, 0.6, 0.3914], ["Al", 0.758, 0.9171, 0.8814], ["Al", 0.6687, 0.4542, 0.0933], ["O", 0.6936, 0.2526, 0.2605], ["O", 0.117, 0.2227, 0.3645], ["Ga", 0.2609, 0.1822, 0.3351], ["Ga", 0.7696, 0.2215, 0.9443], ["Al", 0.1204, 0.5631, 0.7741], ["O", 0.1699, 0.9248, 0.1304], ["O", 0.3295, 0.136, 0.7473], ["O", 0.947, 0.0657, 0.2661], ["Ga", 0.3191, 0.4303, 0.6069], ["O", 0.9225, 0.9359, 0.4694], ["Al", 0.8614, 0.9357, 0.3256], ["O", 0.1863, 0.5498, 0.6335], ["Ga", 0.6838, 0.1158, 0.1743], ["O", 0.0401, 0.6844, 0.0369], ["Al", 0.2997, 0.7034, 0.9084], ["O", 0.9521, 0.6815, 0.4749], ["O", 0.4184, 0.01, 0.5627], ["O", 0.1175, 0.1044, 0.5926], ["Ga", 0.3235, 0.9496, 0.1577], ["Al", 0.5035, 0.654, 0.743], ["O", 0.9154, 0.2679, 0.8956], ["Al", 0.9312, 0.8073, 0.557], ["Al", 0.4094, 0.717, 0.1627], ["O", 0.6208, 0.2363, 0.8696], ["O", 0.9036, 0.3528, 0.2496], ["O", 0.6364, 0.5761, 0.0053], ["O", 0.1898, 0.328, 0.6209], ["Ga", 0.0763, 0.9804, 0.5121], ["O", 0.6543, 0.858, 0.9816], ["O", 0.3128, 0.654, 0.0605], ["Al", 0.5204, 0.3336, 0.9354], ["Ga", 0.759, 0.3867, 0.3351], ["O", 0.7903, 0.7566, 0.5897], ["O", 0.5715, 0.1658, 0.6694], ["O", 0.5508, 0.1638, 0.4198], ["O", 0.6541, 0.6399, 0.7672], ["Ga", 0.2437, 0.8035, 0.3788], ["Al", 0.6968, 0.1666, 0.3896], ["O", 0.7299, 0.0327, 0.313], ["O", 0.5758, 0.4053, 0.4052], ["O", 0.7216, 0.3862, 0.6934], ["O", 0.035, 0.6886, 0.788], ["O", 0.4434, 0.3256, 0.6369], ["Ga", 0.0931, 0.3218, 0.4847], ["O", 0.3436, 0.8162, 0.26], ["O", 0.6727, 0.9211, 0.7509], ["Al", 0.9321, 0.4221, 0.9284], ["O", 0.7821, 0.265, 0.4622], ["Ga", 0.9302, 0.2071, 0.1924], ["O", 0.5727, 0.7345, 0.1875], ["O", 0.2729, 0.7512, 0.7428], ["Ga", 0.5583, 0.542, 0.3295], ["O", 0.5438, 0.3667, 0.0816], ["O", 0.2865, 0.0446, 0.9962], ["O", 0.7603, 0.0687, 0.8786], ["Ga", 0.8203, 0.374, 0.5726], ["O", 0.5493, 0.4367, 0.8281], ["Ga", 0.6748, 0.7195, 0.0637], ["O", 0.4916, 0.017, 0.8702], ["O", 0.8057, 0.493, 0.4574], ["Al", 0.418, 0.1617, 0.6188], ["O", 0.3464, 0.0551, 0.2807], ["O", 0.4526, 0.7281, 0.8715], ["Ga", 0.4514, 0.0424, 0.4039], ["O", 0.4183, 0.5868, 0.2647], ["O", 0.0399, 0.4378, 0.8058], ["O", 0.1112, 0.2053, 0.8157], ["O", 0.1942, 0.81, 0.9281], ["O", 0.9475, 0.8573, 0.2146], ["O", 0.4104, 0.5664, 0.6597], ["O", 0.8296, 0.7124, 0.0624], ["O", 0.1506, 0.9778, 0.8082], ["Ga", 0.2766, 0.5246, 0.3187], ["Al", 0.1797, 0.0996, 0.7275], ["O", 0.6909, 0.5013, 0.2344], ["Ga", 0.4502, 0.3121, 0.4104], ["Al", 0.0684, 0.3182, 0.7195], ["O", 0.8349, 0.7996, 0.8314], ["Al", 0.5846, 0.3217, 0.7138], ["O", 0.0738, 0.4527, 0.3946], ["O", 0.1865, 0.4888, 0.1901], ["O", 0.531, 0.8992, 0.4072], ["Ga", 0.2906, 0.6675, 0.6135], ["O", 0.2202, 0.5676, 0.8894], ["O", 0.4204, 0.856, 0.0698], ["Ga", 0.0295, 0.9854, 0.1562], ["Ga", 0.4994, 0.8722, 0.9367], ["Al", 0.6999, 0.7762, 0.7076], ["O", 0.3395, 0.7707, 0.5063], ["O", 0.1866, 0.6529, 0.3788], ["Ga", 0.0322, 0.1704, 0.954], ["O", 0.81, 0.1517, 0.0867], ["O", 0.3333, 0.4369, 0.4424]]}, "structure_after_r2scan": {"lattice_angstrom": [[11.678, 0.113, -0.232], [0.113, 11.477, 0.186], [-0.232, 0.186, 11.43]], "sites_fractional": [["Ga", 0.1296, 0.8222, 0.7698], ["O", 0.8643, 0.5408, 0.8911], ["O", 0.3649, 0.287, 0.2534], ["O", 0.0153, 0.0048, 0.9868], ["O", 0.0637, 0.8523, 0.6182], ["O", 0.0422, 0.4507, 0.0511], ["O", 0.3953, 0.2501, 0.957], ["Ga", 0.7908, 0.6547, 0.4581], ["O", 0.6296, 0.6576, 0.4277], ["O", 0.7295, 0.3823, 0.9928], ["O", 0.3486, 0.1981, 0.4726], ["O", 0.5334, 0.1133, 0.1201], ["O", 0.1551, 0.9366, 0.3834], ["O", 0.0599, 0.1935, 0.102], ["Ga", 0.6128, 0.069, 0.7817], ["O", 0.7787, 0.7998, 0.3425], ["Ga", 0.7059, 0.5165, 0.883], ["Al", 0.1642, 0.9494, 0.9675], ["Ga", 0.9274, 0.6892, 0.9141], ["Ga", 0.0378, 0.4493, 0.2192], ["O", 0.9781, 0.6024, 0.2578], ["Ga", 0.4691, 0.8543, 0.5576], ["Ga", 0.1714, 0.5743, 0.0515], ["Al", 0.3713, 0.1124, 0.8941], ["Ga", 0.6229, 0.7964, 0.3353], ["Ga", 0.4433, 0.2445, 0.1255], ["Al", 0.9538, 0.719, 0.1573], ["O", 0.5485, 0.7553, 0.6532], ["O", 0.9702, 0.3227, 0.597], ["Al", 0.0486, 0.599, 0.3992], ["Al", 0.7572, 0.9178, 0.882], ["Al", 0.65, 0.4493, 0.1037], ["O", 0.6899, 0.2645, 0.249], ["O", 0.1172, 0.2256, 0.3529], ["Ga", 0.2599, 0.1821, 0.3285], ["Ga", 0.7608, 0.2289, 0.9356], ["Al", 0.1277, 0.5683, 0.7731], ["O", 0.1716, 0.9242, 0.1304], ["O", 0.3206, 0.1298, 0.7434], ["O", 0.9464, 0.0654, 0.2657], ["Ga", 0.3163, 0.4308, 0.6083], ["O", 0.9195, 0.9359, 0.4678], ["Al", 0.8599, 0.9371, 0.3207], ["O", 0.1874, 0.5534, 0.6325], ["Ga", 0.6806, 0.1248, 0.1657], ["O", 0.0439, 0.6856, 0.0407], ["Al", 0.3057, 0.701, 0.9101], ["O", 0.9558, 0.6786, 0.4806], ["O", 0.4207, 0.0075, 0.5632], ["O", 0.1128, 0.1079, 0.581], ["Ga", 0.3258, 0.9522, 0.1517], ["Al", 0.5147, 0.6272, 0.7543], ["O", 0.9099, 0.2782, 0.9022], ["Al", 0.9322, 0.8058, 0.5595], ["Al", 0.4154, 0.7197, 0.1666], ["O", 0.605, 0.2451, 0.8599], ["O", 0.9088, 0.3543, 0.24], ["O", 0.6369, 0.5811, 0.0176], ["O", 0.189, 0.3267, 0.6214], ["Ga", 0.0724, 0.9804, 0.504], ["O", 0.656, 0.858, 0.982], ["O", 0.3201, 0.6522, 0.0658], ["Al", 0.5089, 0.347, 0.926], ["Ga", 0.7778, 0.3863, 0.3289], ["O", 0.7945, 0.7547, 0.5936], ["O", 0.5671, 0.1624, 0.6582], ["O", 0.5488, 0.165, 0.4044], ["O", 0.6678, 0.6357, 0.778], ["Ga", 0.244, 0.8097, 0.3746], ["Al", 0.6926, 0.1721, 0.3803], ["O", 0.7296, 0.0383, 0.3064], ["O", 0.5687, 0.4011, 0.424], ["O", 0.7185, 0.3705, 0.6868], ["O", 0.0344, 0.6885, 0.789], ["O", 0.4332, 0.3213, 0.6524], ["Ga", 0.0926, 0.3085, 0.4836], ["O", 0.3465, 0.8175, 0.2606], ["O", 0.6681, 0.9179, 0.749], ["Al", 0.9592, 0.4237, 0.926], ["O", 0.7885, 0.2601, 0.453], ["Ga", 0.9312, 0.2071, 0.1866], ["O", 0.576, 0.7378, 0.1923], ["O", 0.2684, 0.7467, 0.7467], ["Ga", 0.5646, 0.5394, 0.3458], ["O", 0.5198, 0.3796, 0.0768], ["O", 0.2842, 0.0448, 0.9941], ["O", 0.7522, 0.0733, 0.8739], ["Ga", 0.8168, 0.3644, 0.5712], ["O", 0.5449, 0.459, 0.8235], ["Ga", 0.6805, 0.7208, 0.075], ["O", 0.4885, 0.0149, 0.8679], ["O", 0.8104, 0.4891, 0.457], ["Al", 0.4109, 0.1594, 0.6198], ["O", 0.3458, 0.0545, 0.2784], ["O", 0.4565, 0.7188, 0.8725], ["Ga", 0.4551, 0.0412, 0.4043], ["O", 0.4258, 0.592, 0.2757], ["O", 0.05, 0.4408, 0.8031], ["O", 0.1013, 0.2027, 0.8114], ["O", 0.1991, 0.8085, 0.9308], ["O", 0.9494, 0.8591, 0.2146], ["O", 0.4097, 0.5642, 0.6576], ["O", 0.8329, 0.7126, 0.065], ["O", 0.1425, 0.9782, 0.8056], ["Ga", 0.2854, 0.5361, 0.3237], ["Al", 0.172, 0.1003, 0.7222], ["O", 0.6854, 0.4993, 0.2425], ["Ga", 0.4452, 0.3126, 0.4044], ["Al", 0.0708, 0.3234, 0.7153], ["O", 0.8379, 0.803, 0.8334], ["Al", 0.5816, 0.3175, 0.7085], ["O", 0.0711, 0.4485, 0.398], ["O", 0.1931, 0.4953, 0.1998], ["O", 0.5359, 0.8978, 0.4137], ["Ga", 0.2932, 0.6708, 0.6153], ["O", 0.2246, 0.5658, 0.8948], ["O", 0.422, 0.8564, 0.0668], ["Ga", 0.034, 0.9874, 0.1599], ["Ga", 0.501, 0.8649, 0.9337], ["Al", 0.7008, 0.7714, 0.7088], ["O", 0.3377, 0.7789, 0.5092], ["O", 0.1884, 0.6568, 0.3837], ["Ga", 0.0242, 0.164, 0.9486], ["O", 0.8064, 0.1563, 0.0818], ["O", 0.3302, 0.4347, 0.4444]]}, "run_times": ["r²SCAN and HSE06 on the channel's crystal in our DFT code (8 atoms): 28 s on 16 vCPUs (AMD EPYC).", "melt, quench and vibrations of the glass with PET-MAD, 6 runs (125 atoms): 1,431 to 3,516 s each on 4 vCPUs (AMD EPYC, Intel Xeon).", "r²SCAN relaxation of the glass in our DFT code, 6 runs (125 atoms): 185 to 654 s each on 16 vCPUs (AMD EPYC, Intel Xeon).", "levels of the glass in our DFT code, once with HSE06 and twice with dielectric-dependent PBE0, 6 runs (125 atoms): 289 to 630 s each on 16 vCPUs (AMD EPYC, Intel Xeon).", "melt and quench of the insulator on the channel with PET-MAD, 10 runs (270 atoms): 1,260 to 2,231 s each on 16 vCPUs (AMD EPYC).", "r²SCAN relaxation of the stack in our DFT code, 10 runs (270 atoms): 179 to 487 s each on 16 vCPUs (AMD EPYC, Intel Xeon)."]}